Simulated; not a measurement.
{"formula": "K2CrNp2Se6", "space_group": "C2/m", "property": "relaxed structure and formation energy", "method": {"name": "r²SCAN+rVV10", "program": "dft", "known_error": "On compounds of Pa to Cm in our tests, with or without rVV10, it missed over 50 measured formation enthalpies by 0.07 to 0.08 eV per atom and 147 volumes by 2.2% on average."}, "notes": ["A learned potential took the relaxation's first steps, and DFT finished it. No distortion of lower symmetry was looked for, except any that an order of spins or orbitals brings, so the crystal may be unstable against one.", "In our tests the cohesive energies of 22 transition metals missed by 0.4 eV per atom on average, and a compound carries its elements' errors in proportion.", "In our tests the cohesive energies of Th to Cm missed by up to 1 eV per atom.", "A label such as Se1 counts that element's sites, in the structure's order.", "The formation energy is relative to bcc K, antiferromagnetic bcc Cr, α-Np and trigonal Se.", "A partly filled 5f shell has several states in r²SCAN, and a calculation can end in one that is up to 0.1 eV per atom above the lowest, with another gap and another ranking of the magnetic orders.", "The moments on neptunium are the spins alone, without the orbital moment, which opposes the spin and is usually as large or larger. The real moments on neptunium, and their order, may be quite different, or they may vanish.", "Neptunium has no stable isotope, so this crystal is radioactive.", "r²SCAN+rVV10 can choose the wrong magnetic order, or give one to a crystal that really has none."], "caution": "Some of these results are doubtful; see the notes after them.", "structure": {"cell": {"a": 7.067, "b": 11.982, "c": 8.051, "beta": 107.46}, "sites": [["K", "4g", 0, 0.173, 0], ["Cr", "2c", 0, 0, 0.5], ["Np", "4h", 0, 0.3319, 0.5], ["Se", "4i", 0.2356, 0, 0.3037], ["Se", "8j", 0.2254, 0.153, 0.6993]], "relaxed_in": "r²SCAN+rVV10", "before_relaxation": {"source": "a calculated one from the Alexandria database", "space_group": "C2/m", "cell": {"a": 7.039, "b": 12.049, "c": 8.202, "beta": 106.91}, "sites": [["K", "4g", 0, 0.1701, 0], ["Cr", "2c", 0, 0, 0.5], ["Np", "4h", 0, 0.3331, 0.5], ["Se", "4i", 0.2435, 0, 0.3079], ["Se", "8j", 0.2244, 0.1563, 0.6944]]}}, "values": {"formation_energy_eV_per_atom": -1.473, "cohesive_energy_eV_per_atom": 4.35, "band_gap_eV": 0.37, "gap_is_direct": false, "least_direct_gap_eV": 0.46, "density_g_per_cm3": 5.51, "volume_Å3_per_atom": 29.56, "magnetic_order": "ferromagnetic", "kind_of_order_is_decided_in_this_method": false, "net_moment_μB_per_formula_unit": 10.0, "dimensions_of_bonding": 3, "is_polar": false, "nearest_neighbours_Å": {"Cr–Se": 2.62, "Np–Se": 2.86, "K–Se": 3.26}, "neighbours": {"K": "6 Se (2 at 3.26, 2 at 3.28 and 2 at 3.34 Å)", "Cr": "6 Se (2 at 2.62 and 4 at 2.63 Å) [CrSe₆ octahedron]", "Np": "6 Se (2 at 2.86, 2 at 2.87 and 2 at 2.88 Å) [NpSe₆ octahedron, angles 80 to 95°]", "Se1": "1 Cr at 2.62 Å, 2 Np at 2.88 Å and 2 K at 3.26 Å", "Se2": "1 Cr at 2.63 Å, 2 Np at 2.86 and 2.87 Å and 2 K at 3.28 and 3.34 Å"}, "shortest_distances_of_other_pairs_Å": {"Cr–Np": 3.98, "K–K": 3.99}}, "notes_on_the_results": {"notes": ["Through its 6 Se, Cr shares edges with 6 Np. Through its 6 Se, Np shares edges with 3 Cr and 3 Np. That count leaves out K.", "No energy above the hull was calculated in this method.", "The magnetic order is undecided, since the lowest states are too close to rank with confidence.", "An order of the f orbitals shifts atoms by up to 0.06 Å, which is averaged out in the structure that is given. Before that averaging, half of Np has 6 Se (2 at 2.89, 2 at 2.90 and 2 at 2.91 Å) and half has 6 Se (2 at 2.83 and 4 at 2.84 Å).", "The band gap is indirect, from a point near k = (0.56, 0.03, −0.47) to the zone-boundary point k = (0, 1, 0.5). Both edges of the gap belong to the majority spin. The least direct gap within one spin lies at the zone-boundary point k = (0.5, 0.5, −0.5). r²SCAN puts the filled 5f levels of neptunium too high and the empty ones too low, so the real gap may be much wider than r²SCAN's. Here k is in the reciprocal axes of the conventional cell.", "The d and f electrons can settle in several states here, and a plain start needn't reach the lowest. So after a first relaxation and search of the magnetic orders, the DFT code searched for it, on coarse settings and with no symmetry imposed. The r²SCAN+rVV10 structure and order were then found again, starting from that search's orbitals, which may have less symmetry than the structure that is given. A lower state may still exist, as in a larger cell. Each search of the orbitals was also tried with a negligible U, of 10⁻⁶ eV, which can change where it ends. The crystal isn't compared with competing phases, since their orbitals weren't searched in that way. The ground state wasn't run with spin–orbit coupling, since such a run can't be started from chosen orbitals here."]}, "run_times": {"relaxation_and_ground_state": ["The learned potential PET-OMat, first guess at the structure, which DFT may not use (11 atoms): 10 s on 4 vCPUs (AMD EPYC).", "r²SCAN+rVV10 single point, 28 runs (spin-polarised): from 50 s (11 atoms, 45 k-points, light settings) to 20 min (22 atoms, 32 k-points) on 4 vCPUs (Intel Xeon), summing to 2.3 h.", "r²SCAN+rVV10 single point, 20 runs (spin-polarised): from 18 s (11 atoms, 100 k-points, light settings) to 7.5 min (22 atoms, 60 k-points, light settings) on 16 vCPUs, summing to 53 min.", "r²SCAN+rVV10 single point (11 atoms, 63 k-points, spin-polarised): 8.3 min on 8 vCPUs (Intel Xeon).", "r²SCAN+rVV10 relaxation, 5 runs (spin-polarised): from 3.5 min (11 atoms, 135 k-points, 2 steps) to 12 min (22 atoms, 96 k-points, 2 steps) on 16 vCPUs (Intel Xeon), summing to 33 min.", "r²SCAN+rVV10 relaxation (11 atoms, 63 k-points, spin-polarised, 8 steps): 26 min on 4 vCPUs (Intel Xeon).", "r²SCAN+rVV10 search for the lowest filling of the orbitals, 2 runs (11 atoms, 8 k-points, spin-polarised, light settings): 40 to 55 s each on 8 vCPUs (Intel Xeon).", "r²SCAN+rVV10 search for the lowest filling of the orbitals, 3 runs (spin-polarised, light settings): from 77 s (11 atoms, 8 k-points) to 55 min (22 atoms, 9 k-points) on 4 vCPUs (Intel Xeon), summing to 57 min.", "r²SCAN+rVV10 search for the lowest filling of the orbitals (22 atoms, 9 k-points, spin-polarised, light settings): 3.8 min on 16 vCPUs (Intel Xeon).", "r²SCAN+rVV10 single point with band energies, 3 runs (11 atoms, 192 k-points, spin-polarised): from 15 min (bands at 52 k-points) to 17 min (bands at 135 k-points) on 4 vCPUs (Intel Xeon), summing to 50 min.", "Together these used 43 vCPU-hours."]}}